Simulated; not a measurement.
{"formula": "Ag2CdGeSe4", "space_group": "I-42m", "property": "Pockels effect", "method": {"name": "r²SCAN perturbation theory for χ⁽²⁾, the Raman tensors and the Born charges, and r²SCAN+rVV10 finite displacements for the vibrations at Γ, in a clamped cell at 0 K and at low optical frequency", "program": "The DFT code, with our own scripts for combining those by Veithen, Gonze and Ghosez's formula", "known_error": "The error of these figures isn't known, since our tests against measurement counted no such run."}, "notes": ["A direction in square brackets is a lattice vector's.", "The remaining notes are on the crystal's structure and ground state.", "r²SCAN+rVV10 puts Cu's and Ag's filled d levels too high, so such a compound's gap is typically 0.6 to 1.1 eV too narrow, and can close."], "caution": "Some of these results are doubtful; see the notes after them.", "values": {"largest_r_pm_per_V": null, "largest_n3r_pm_per_V": null, "largest_n3r_over_the_permittivity_along_the_field_pm_per_V": null}, "structure": {"cell": {"a": 5.856, "c": 12.126}, "sites": [["Ag", "4d", 0, 0.5, 0.25], ["Cd", "2a", 0, 0, 0], ["Ge", "2b", 0, 0, 0.5], ["Se", "8i", 0.2286, 0.2286, 0.3812]], "relaxed_in": "r²SCAN+rVV10", "starting_structure": "a calculated one, made by putting other elements into a structure from the Materials Project or the Crystallography Open Database and relaxing it with the learned potential PET-OMat"}, "ground_state": {"method": "r²SCAN+rVV10", "program": "dft", "energy_above_hull_meV_per_atom": 21, "magnetic_order": "none"}, "notes_on_the_results": {"notes": ["This run failed a check, so its figures are only in these notes, as calculated, and aren't given as values. In r²SCAN+rVV10 the gap is only 0.28 eV, under our limit of 0.3 eV, below which a response of third order may be far off. In r²SCAN+rVV10 the least direct gap is only 0.28 eV, under our limit of 0.7 eV, below which a response of third order depends strongly on the gap, and may not be converged. In r²SCAN+rVV10 the least direct gap is only 0.28 eV, under our limit of 0.3 eV, below which the response to a field may not be converged.", "The electrons' response keeps r²SCAN's own gap, which is about 0.3 eV on its k-mesh, though a mesh can miss the band edges. The cell is clamped, as above its acoustic resonances, so the part that a piezoelectric strain adds is left out.", "r in pm/V, with its electrons' and its ions' parts in brackets, and x, y and z along a, b and c: r₆₃ = +5.35 (+2.77, +2.58), r₄₁ = +4.32 (+2.79, +1.53), and symmetry gives the rest.", "The largest coefficient for any polarisation of the light and direction of the field is 5.51 pm/V, for light polarised at θ = 64° from z and φ = 45° from x, and a field at θ = 38° from z and φ = 45° from x. The clamped permittivity along that field is 11.6.", "Of that coefficient, taken as positive, the electrons give +3.12 pm/V and the ions +2.39. The ions' largest parts come from the vibrations at 125 cm⁻¹ (+0.89 pm/V, with its kinetic energy 66% on Ag and 23% on Se), 158 cm⁻¹ (+0.55 pm/V, with 68% on Se and 24% on Ag) and 253 cm⁻¹ (−0.38 pm/V, with 59% on Ge and 41% on Se).", "The electrons' refractive index n at low frequency is 3.024 for light polarised across c and 3.013 along it. A field E changes the refractive index n by −n³rE/2.", "The product n³r reaches 152 pm/V, for about the same light and field as r.", "The ratio of n³r to the clamped permittivity along the field reaches 13.6 pm/V, for light polarised along [110] and a field along c. There n is 3.024, the clamped permittivity is 10.9, and r is 5.35 pm/V, of which the electrons give +2.77 pm/V and the ions +2.58. The ions' largest parts come from the vibrations at 125 cm⁻¹ (+1.39 pm/V, with its kinetic energy 66% on Ag and 23% on Se) and 184 cm⁻¹ (+0.51 pm/V, with 74% on Se and 24% on Cd)."]}, "run_times": {"this_property": ["r²SCAN DFPT Raman tensors and χ⁽²⁾ with their ground state (8 atoms, 4×4×4 k-mesh, 8×8×8 k-mesh for the density and further k-points of its own for the field's response): 17 min on 16 vCPUs (AMD EPYC).", "r²SCAN+rVV10 finite-difference Γ-point phonons with their ground state (8 atoms, 200 k-points): 77 s on 16 vCPUs (AMD EPYC).", "r²SCAN DFPT permittivity and Born charges with their ground state (8 atoms, 200 k-points, further k-points of its own for the field's response): 43 s on 16 vCPUs (AMD EPYC).", "Together these used 4.9 vCPU-hours."]}}